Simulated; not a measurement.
{"title": "Ga(CH₃)₂* + H* → GaCH₃* + CH₄(g), at neighbouring atoms of two dimers in one row (Ge–Ga(CH₃)₂ and Ge–H) on otherwise H-covered Si(001)-2×1", "sort": "elimination from an adsorbed fragment", "process": "epitaxy on Si from the vapour, or its doping, pretreatment or contamination", "equation": "Ga(CH₃)₂* + H* → GaCH₃* + CH₄(g)", "surface": "H-covered Si(001)-2×1: rows of dimers, eight to a cell. Each dangling bond bears H, except at the reacting site. The site is neighbouring atoms of two dimers in one row (Ge and Ge), of which the first bears Ga(CH₃)₂ and the second H. In the equation, * marks a group on the surface.", "series": [{"series": "elimination from an adsorbed fragment, as the reaction changes (crystal: Si; face: (001)-2×1; cover of the other sites: H; site: neighbouring atoms of two dimers in one row; site's atoms: Ge and Ge)", "what_changes": "the reaction", "here": "Ga(CH₃)₂* + H* → GaCH₃* + CH₄(g), at neighbouring atoms of two dimers in one row (Ge–Ga(CH₃)₂ and Ge–H)"}, {"series": "elimination from an adsorbed fragment, as the site's atoms change (reaction: Ga(CH₃)₂* + H* → GaCH₃* + CH₄(g); crystal: Si; face: (001)-2×1; cover of the other sites: H; site: neighbouring atoms of two dimers in one row)", "what_changes": "the site's atoms", "here": "at neighbouring atoms of two dimers in one row (Ge–Ga(CH₃)₂ and Ge–H)"}, {"series": "elimination from an adsorbed fragment, as the site changes (reaction: Ga(CH₃)₂* + H* → GaCH₃* + CH₄(g); crystal: Si; face: (001)-2×1; cover of the other sites: H; site's atoms: Ge and Ge)", "what_changes": "the site", "here": "at neighbouring atoms of two dimers in one row (Ge–Ga(CH₃)₂ and Ge–H)"}], "method": {"slab": "The slab has 7 atomic layers, and was built at the bulk's r²SCAN+rVV10 lattice constants. Its lowest two layers are held, as is the underside's ending of H. The top's reconstruction and cover were chosen, and weren't tested against others. For this record DFT relaxed all but the 64 held atoms of the slab's 168 (GaGe₂Si₁₁₀C₂H₅₃), in a periodic cell of 15.37 by 15.37 Å at 90° (2.36 nm²) that is 27.5 Å high. Any DFT that went into making the slab beforehand, as for its lattice constants, was done in our DFT code, another plane-wave PAW code.", "dft": "Plane-wave PAW DFT in VASP 6.6.1, with a cutoff of 500 eV, the single k-point (0.25, 0.25), Gaussian smearing of 0.02 eV and a dipole correction. Each gas is one molecule in a box, at the same cutoff. The PAW datasets are VASP's C_GW_new, Ga_d, Ge_d, H_GW and Si, whose projectors are applied in real space on slabs. Structures were converged on r²SCAN+rVV10's own forces, to 0.03 eV/Å unless a doubt says otherwise, by our optimiser, in which a learned potential only chooses the next point. Each energy is then a single point from a fresh start, with its total moment held at a whole number. Where a closed shell on a slab had orbitals that polarise easily, or a narrow gap, a start with opposed moments was tried too, and a triplet if that won, if the gap was narrow or, in r²SCAN+rVV10, if one atom had filled and empty levels close together. A molecule with a small gap was tried at other total moments. Other methods began from r²SCAN+rVV10's moments, and on a slab kept an open shell's total. The lowest state is given, and that search can miss a lower one. The values in HSE06-D3(BJ), rev-vdW-DF2 and RPBE are such single points on r²SCAN+rVV10's structures, and not those methods' own minima or saddles. RPBE has no dispersion term, so can put a state that dispersion binds, as it does a large adsorbed molecule, far too high. Short launches in RPBE start each run, seed its spins, and print the charges of r²SCAN+rVV10's orbitals, which they then hold still. Their energies and forces, of which VASP can warn, aren't used.", "search": "Paths were searched with the potential PET-MAD (PET-MAD-S 1.6, learned from r²SCAN without spin), with D3(BJ) added. From 4 choices of reacting atoms it relaxed 107 poses with the bonds half made, tried to climb from 16 of them to saddles, and drove the bonds from 10 other starts, and found 14 paths, repeats included. The choices were of these sorts: the group's CH₃ leaves with the other site's H; the group's CH₃ leaves with the other site's H, and its Ga atom bonds to that site. 5 of the lowest paths were then tried in DFT. The record gives one that runs downhill from the gas if there is one, and otherwise the lowest, preferring those without side reactions. Each saddle has a negative curvature in DFT, and was followed down on both sides. A lower path, or another reaction altogether, may exist.", "clusters": "A value “on a cluster” is the slab's in HSE06-D3(BJ), plus the named method's less HSE06-D3(BJ)'s on C2H21GaGe2Si7, which is cut from each structure around the reacting atoms, with H on its 12 cut bonds. A gas is its own cluster. Those runs are PySCF's, all-electron and scalar-relativistic (X2C), with density fitting and no counterpoise correction. The functionals are in x2c-TZVPPall with added diffuse functions, and the VV10 and rVV10 terms are evaluated on densities that were converged without them. Whatever the cluster leaves out, such as most of a molecule's binding by dispersion, stays the hybrid's. As a test of the cut, the change from r²SCAN+rVV10 to HSE06-D3(BJ) in the barrier differs by 0.05 eV between cluster and slab, or 3% of that value. In six other cases, ωB97M-V's values on a cluster lay a mean 0.07 eV (6%) from its values on the whole slab in our DFT code, mostly binding more, and 0.19 eV (25%) for one adsorption.", "zero_point_terms": "They are harmonic, from the vibrations of 16 atoms at and around the reacting bonds, with all the others held. Each is for r²SCAN+rVV10's own states, and needn't suit a method whose value is between others. DFT's are from central differences of 0.03 Å, which soften the turning of an X–H, so that a free H₂'s or HF's reads up to about 200i cm⁻¹. "}, "known_errors": ["This sort of step hasn't been checked against measurements. Where 17 of our saddles' energies from the gas were set against experiments, mostly for small molecules on silicon and metals, r²SCAN+rVV10 was off by 0.38 eV on average (70% of their mean size), and too low in 16. On the same structures the error was 0.30 eV (55%) in rev-vdW-DF2, 0.28 eV (51%) in RPBE. These checks, and any counts of repeated searches, are from calculations in our DFT code, another code. On our DFT code's structures for 81 cases, VASP's barriers and energies differed from that code's by a mean 0.016 eV in r²SCAN+rVV10 (1.4% of their mean size), by 0.009 eV or less in HSE06-D3(BJ) and RPBE (under 1%), and by 0.031 eV in rev-vdW-DF2 (3%). In the 38 quickest of 64 cases that were repeated whole, r²SCAN+rVV10's values differed by a median 0.013 eV (1%). But three of those searches ended with another path or site, and had values up to fourfold, or 1.5 eV, apart.", "In 94 random steps of this kind, a second search with two to four times the tries found a path more than 0.1 eV lower, or one with no barrier, in 6, where barriers averaged 1.0 eV. Six slower ones hadn't ended, and neither search can find a mechanism that wasn't among its routes.", "In our DFT code, a finer k-mesh moved barriers and reaction energies by under 0.01 eV on average (under 1%), and by 0.17 eV at most.", "Energies are electronic ones, extrapolated to no smearing, with no zero-point, thermal or entropy terms and no spin–orbit coupling. They hold for this slab and coverage, and the slab's size wasn't varied for this case."], "reacting_bonds": {"site_and_mechanism": "the group's CH₃ leaves with the other site's H", "bonds_to_form": ["C161–H159"], "bonds_to_break": ["Ga160–C161", "Ge15–H159"]}, "outcome": "One saddle was found on the path.", "values": [{"quantity": "barrier", "definition": "The energy of the saddle less that of the surface before the step. The path itself starts 0.04 eV above the latter, and no barrier between those two was calculated.", "eV": {"r²SCAN+rVV10": 1.58, "HSE06-D3(BJ)": 1.69, "rev-vdW-DF2": 1.51, "RPBE": 1.72, "ωB97M-V on a cluster": 1.98}, "agreement": "The slab's 3 methods with dispersion span 0.18 eV, or 11% of r²SCAN+rVV10's value.", "zero_point_term_to_add_eV": {"r²SCAN+rVV10": -0.04}}, {"quantity": "reverse barrier", "definition": "The energy of the saddle less that of the path's end.", "eV": {"r²SCAN+rVV10": 1.6, "HSE06-D3(BJ)": 1.66, "rev-vdW-DF2": 1.6, "RPBE": 1.83, "ωB97M-V on a cluster": 1.81}, "agreement": "The slab's 3 methods with dispersion span 0.06 eV, or 4% of r²SCAN+rVV10's value.", "zero_point_term_to_add_eV": {"r²SCAN+rVV10": -0.11}}, {"quantity": "reaction energy", "definition": "The energy of the products apart less that of the surface before the step. It's negative where the step releases energy. The surface after was relaxed from this path's end, and may not be in its lowest form.", "eV": {"r²SCAN+rVV10": 0.13, "HSE06-D3(BJ)": 0.19, "rev-vdW-DF2": 0.02, "RPBE": -0.18, "ωB97M-V on a cluster": 0.33}, "agreement": "The slab's 3 methods with dispersion agree on the sign, and span 0.17 eV, or 131% of r²SCAN+rVV10's value. RPBE, without dispersion, has the opposite sign to r²SCAN+rVV10.", "zero_point_term_to_add_eV": {"r²SCAN+rVV10": 0.06}}, {"quantity": "reaction energy before anything leaves", "definition": "The energy of the path's end less that of the surface before the step.", "eV": {"r²SCAN+rVV10": -0.02, "HSE06-D3(BJ)": 0.03, "rev-vdW-DF2": -0.09, "RPBE": -0.11, "ωB97M-V on a cluster": 0.17}, "agreement": "The slab's 3 methods with dispersion lie on both sides of zero, and span 0.12 eV.", "zero_point_term_to_add_eV": {"r²SCAN+rVV10": 0.07}}, {"quantity": "desorption energy of what leaves", "definition": "The energy of the products apart less that of the path's end. It includes the surface's relaxation afterwards, and no barrier to it was searched for.", "eV": {"r²SCAN+rVV10": 0.15, "HSE06-D3(BJ)": 0.16, "rev-vdW-DF2": 0.12, "RPBE": -0.06, "ωB97M-V on a cluster": 0.16}, "agreement": "The slab's 3 methods with dispersion agree on the sign, and span 0.04 eV, or 27% of r²SCAN+rVV10's value. RPBE, without dispersion, has the opposite sign to r²SCAN+rVV10.", "zero_point_term_to_add_eV": {"r²SCAN+rVV10": -0.01}}], "rate_constants": {"about": "log₁₀ of rates in s⁻¹ over one saddle at one site, by harmonic transition-state theory. Each takes its method's energies, and r²SCAN+rVV10's quantum vibrations of the atoms that the zero-point terms cover, with those under 50 cm⁻¹ raised to that. The spread is that of the methods with dispersion. It isn't the whole error, since tunnelling, other paths, anharmonic motion and the other atoms' entropy are left out. None is given where a barrier is too low for the theory, or from a molecule that the method binds by under 3kT. They haven't been checked against measurements, and aren't rates of growth or etching.", "tables": [{"of": "From the surface before the step over the saddle.", "rates": [{"celsius": 400, "log10_per_second": {"r²SCAN+rVV10": 0.9, "HSE06-D3(BJ)": 0.1, "rev-vdW-DF2": 1.4, "RPBE": -0.1, "ωB97M-V on a cluster": -2.1}, "spread_in_decades": 3.5}, {"celsius": 600, "log10_per_second": {"r²SCAN+rVV10": 3.6, "HSE06-D3(BJ)": 2.9, "rev-vdW-DF2": 4.0, "RPBE": 2.8, "ωB97M-V on a cluster": 1.3}, "spread_in_decades": 2.7}, {"celsius": 800, "log10_per_second": {"r²SCAN+rVV10": 5.2, "HSE06-D3(BJ)": 4.7, "rev-vdW-DF2": 5.6, "RPBE": 4.6, "ωB97M-V on a cluster": 3.4}, "spread_in_decades": 2.2}, {"celsius": 1000, "log10_per_second": {"r²SCAN+rVV10": 6.4, "HSE06-D3(BJ)": 5.9, "rev-vdW-DF2": 6.7, "RPBE": 5.9, "ωB97M-V on a cluster": 4.8}, "spread_in_decades": 1.9}]}]}, "notes": ["HSE06-D3(BJ)'s exact exchange is on VASP's coarser grid (PRECFOCK = Fast). "], "states": {"about": "All of these are r²SCAN+rVV10's, unless a key names another method. An atom's number is its place in the cell, and a bonded neighbour is any atom within about 1.3 times the sum of the covalent radii, which at a saddle can be a mere contact. Energies count from the surface before the step, with any arriving gas far away. An imaginary wavenumber is from DFT's curvature along a direction that the optimiser's model gave, so its size is roughly a lower limit. Stiff vibrations are the harmonic ones above 1300 cm⁻¹, of the atoms around the reacting bonds alone. A slab's gap and edges are those of the whole thin slab at its k-points, surface states and underside included, so they aren't the material's own. Those points omit Γ, so they can overstate even the slab's gap, and serve only to compare states. Where a molecule has no bound empty level, its LUMO is a state of its box. The dipole is the whole cell's, and is positive where its positive end is on top. Bader's charges are left out where their basins were doubtful, and on a slab with covalent bonds between like atoms, where their signs can mislead. Hirshfeld's are on another scale, and are usually several times smaller. ", "in_order": [{"state": "the surface before the step", "is": "a minimum", "energy_eV": 0.0, "lengths_Å": {"C161–H159": 5.56, "Ga160–C161": 1.96, "Ge15–H159": 1.54}, "bonded_neighbours_Å": {"Ge15": "H159 1.54, Si31 2.39, Si27 2.39, Si16 2.45", "H159": "Ge15 1.54", "Ga160": "C161 1.96, C165 1.96, Ge11 2.43", "C161": "H164 1.09, H163 1.09, H162 1.10, Ga160 1.96"}, "hirshfeld_charges_e": {"Ge15": 0.05, "H159": -0.06, "Ga160": 0.39, "C161": -0.23}, "gap_eV": {"r²SCAN+rVV10": 1.99, "HSE06-D3(BJ)": 2.42}, "band_edges_from_the_vacuum_eV": {"r²SCAN+rVV10": {"highest_filled": -5.2, "lowest_empty": -3.21}, "HSE06-D3(BJ)": {"highest_filled": -5.44, "lowest_empty": -3.03}}, "dipole_e_Å": 0.45}, {"state": "the path's start", "is": "a minimum", "energy_eV": 0.04, "lengths_Å": {"C161–H159": 3.39, "Ga160–C161": 1.96, "Ge15–H159": 1.55}}, {"state": "the saddle", "is": "a saddle", "energy_eV": 1.58, "lengths_Å": {"C161–H159": 1.49, "Ga160–C161": 2.17, "Ge15–H159": 1.93}, "angles_deg": {"Ga160–C161–H159": 56, "Ge15–H159–C161": 163}, "imaginary_wavenumber_per_cm": 1246, "bonded_neighbours_Å": {"Ge15": "H159 1.93, Si27 2.42, Si31 2.43, Si16 2.47, Ga160 2.99", "H159": "Ga160 1.83, Ge15 1.93", "Ga160": "H159 1.83, C165 1.95, C161 2.17, Ge11 2.42, Ge15 2.99", "C161": "H162 1.09, H163 1.09, H164 1.10, Ga160 2.17"}, "hirshfeld_charges_e": {"Ge15": -0.04, "H159": 0.0, "Ga160": 0.33, "C161": -0.17}, "gap_eV": {"r²SCAN+rVV10": 1.82, "HSE06-D3(BJ)": 2.22}, "dipole_e_Å": 0.63}, {"state": "the path's end", "is": "a minimum", "energy_eV": -0.02, "lengths_Å": {"C161–H159": 1.09, "Ga160–C161": 3.17, "Ge15–H159": 3.61}, "bonded_neighbours_Å": {"Ge15": "Si27 2.42, Si31 2.44, Si16 2.45, Ga160 2.50", "H159": "C161 1.09", "Ga160": "C165 1.96, Ge11 2.50, Ge15 2.50", "C161": "H163 1.09, H162 1.09, H164 1.09, H159 1.09"}, "hirshfeld_charges_e": {"Ge15": -0.06, "H159": 0.03, "Ga160": 0.29, "C161": -0.16}, "gap_eV": {"r²SCAN+rVV10": 1.95, "HSE06-D3(BJ)": 2.38}, "dipole_e_Å": 0.52, "other_bonds_since_the_reactants": "Ge15–Ga160 formed"}, {"state": "the surface after the step", "is": "a minimum", "stiff_vibrations_per_cm": [1423, 1428, 2151, 3023, 3116, 3130], "bonded_neighbours_Å": {"Ge15": "Si27 2.42, Si31 2.44, Si16 2.45, Ga160 2.50", "Ga160": "C165 1.96, Ge11 2.50, Ge15 2.50, Si27 3.00"}, "hirshfeld_charges_e": {"Ge15": -0.05, "Ga160": 0.28}, "gap_eV": {"r²SCAN+rVV10": 1.94, "HSE06-D3(BJ)": 2.38}, "band_edges_from_the_vacuum_eV": {"r²SCAN+rVV10": {"highest_filled": -5.22, "lowest_empty": -3.27}, "HSE06-D3(BJ)": {"highest_filled": -5.44, "lowest_empty": -3.06}}, "dipole_e_Å": 0.41, "other_bonds_since_the_reactants": "Ge15–Ga160 and Si27–Ga160 formed"}, {"state": "the leaving gas", "is": "a molecule of CH₄", "lengths_Å": {"C161–H159": 1.09}, "bonded_neighbours_Å": {"H159": "C161 1.09", "C161": "H164 1.09, H159 1.09, H163 1.09, H162 1.09"}, "hirshfeld_charges_e": {"H159": 0.04, "C161": -0.16}, "homo_lumo_gap_eV": {"r²SCAN+rVV10": 9.68, "HSE06-D3(BJ)": 10.15}}]}, "structures": {"about": "Positions in Å of the reacting groups and the atoms that hold them, with the vacuum along +z. The slab is periodic in its plane, so two bonded atoms may be printed a cell apart. The minima and saddles are r²SCAN+rVV10's.", "the path's start": "Ge11 8.39 7.69 15.11; Ge15 8.41 11.52 14.99; Si16 10.85 11.53 14.98; Si27 7.81 9.57 13.72; Si31 7.79 13.48 13.76; H159 7.86 11.48 16.44; Ga160 7.74 8.68 17.24; C161 9.25 9.11 18.42; H162 9.99 9.70 17.87; H163 8.93 9.67 19.30; H164 9.75 8.19 18.74; C165 5.89 9.19 17.60", "the saddle": "Ge11 8.40 7.75 15.02; Ge15 8.35 11.45 15.15; Si16 10.82 11.51 14.96; Si27 7.86 9.64 13.63; Si31 7.78 13.42 13.84; H159 8.49 10.63 16.89; Ga160 7.48 9.11 16.79; C161 9.01 9.93 18.09; H162 10.05 9.92 17.76; H163 8.80 10.80 18.71; H164 8.85 9.04 18.73; C165 5.77 9.52 17.64", "the path's end": "Ge11 8.38 7.81 15.07; Ge15 8.39 11.41 15.07; Si16 10.84 11.49 14.97; Si27 7.85 9.61 13.55; Si31 7.77 13.42 13.85; H159 9.73 10.13 18.18; Ga160 7.51 9.61 16.57; C161 9.56 9.41 18.98; H162 10.49 9.27 19.52; H163 8.79 9.78 19.66; H164 9.25 8.45 18.56; C165 5.98 9.60 17.79"}, "run_times": ["relaxations with the learned potential PET-MAD and D3(BJ) (168 atoms): 87 s on 8 vCPUs (AMD EPYC).", "search for the step's paths with the learned potential PET-MAD and D3(BJ) (168 atoms): 2,756 s on 16 vCPUs (AMD EPYC).", "single points of a molecule or a capped cluster in HSE06-D3(BJ), ωB97M-V, r²SCAN+rVV10, in a triple-zeta basis, in PySCF, 4 runs (28 to 33 atoms): 304 to 450 s each on 16 vCPUs (AMD EPYC).", "single points of a molecule or a capped cluster in HSE06-D3(BJ), ωB97M-V, r²SCAN+rVV10, in a triple-zeta basis, in PySCF (5 atoms): 9 s on 8 vCPUs (AMD EPYC)."]}